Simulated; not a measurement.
{"formula": "Sr2CuPdO4", "space_group": "P4/mmm", "property": "magnetic ground state among collinear orders", "method": {"name": "r²SCAN", "program": "dft", "known_error": "On oxides and halides that come out as metals without a U in our tests, it told rightly whether a magnet has a net moment or is an antiferromagnet in 25 of 44, and gave moments to 32 of 38 that have no magnetic order. Its competing phases and elements may have used any of our builds. Put on one zero, their energies agreed within 0.13 meV per atom in nine of ten, but about one magnetic run in fifty ended in another state."}, "notes": ["The moments are spins alone, and a site's is that within a sphere whose radius is about 0.4 of its atom's shortest bond.", "r²SCAN binds monovalent Cu in oxides too weakly against divalent Cu and the metal, by about 0.1 eV for each Cu atom in our test against measurement. So it makes Cu₂O unstable against CuO and Cu, though the real one is stable.", "Without a U, r²SCAN can turn an insulating oxide or halide with moments into a metal.", "r²SCAN can give a metal moments that are too large, or that the real one lacks, and can choose the wrong order."], "caution": "Some of these results are doubtful; see the notes after them.", "structure": {"cell": {"a": 5.622, "c": 3.443}, "sites": [["Sr", "2e", 0, 0.5, 0.5], ["Cu", "1a", 0, 0, 0], ["Pd", "1c", 0.5, 0.5, 0], ["O", "4j", 0.2423, 0.2423, 0]], "relaxed_in": "r²SCAN", "starting_structure": "a calculated one, made by putting other elements into a structure from the Materials Project or the Crystallography Open Database and relaxing it with the learned potential PET-OMat"}, "values": {"magnetic_order": "antiferromagnetic", "kind_of_order_is_decided_in_this_method": true, "net_moment_μB_per_formula_unit": 0.0, "site_moments_μB": {"Cu": [0.51, -0.51]}, "list_of_orders": [{"order": "the ground state's order (spins opposed in half of the Cu–Cu pairs at 3.43 Å and half at 5.63 Å)", "energy_meV_per_magnetic_atom": -35}, {"order": "spins opposed in none of the Cu–Cu pairs at 3.43 Å and half at 5.63 Å", "energy_meV_per_magnetic_atom": -34}, {"order": "spins opposed in all of the Cu–Cu pairs at 3.43 Å and all at 5.63 Å", "energy_meV_per_magnetic_atom": -3.6}, {"order": "spins opposed in all of the Cu–Cu pairs at 3.43 Å and none at 5.63 Å (0.4 μB on Cu)", "energy_meV_per_magnetic_atom": -3.2}, {"order": "parallel spins (0.4 μB on Cu)", "energy_meV_per_magnetic_atom": 0}]}, "ground_state": {"method": "r²SCAN", "program": "dft", "energy_above_hull_meV_per_atom": 39}, "notes_on_the_results": {"notes": ["By their coarse meshes of k-points, the list's energies can be several meV off.", "Spins are opposed in half of the Cu–Cu pairs at 3.44 Å.", "This is the lowest state found from nine collinear starts. The list's distances and energies, per Cu, are from rougher runs with fewer k-points, on the structure relaxed from parallel spins. With the two compared states relaxed and with the full k-points, this state lies 40 meV per Cu below parallel spins. The list leaves out further states, from +6.1 up."]}}